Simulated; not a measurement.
{"conductor": "Rh (fcc)", "boundary": "Σ9 (221)[1-10] symmetric tilt boundary", "disorientation_deg": 38.9, "series": ["The resistance of grain boundaries in Rh (fcc): symmetric tilt about [1-10]", "The resistance of grain boundaries in Rh (fcc): the misorientation of the (114) twin, on other planes through [1-10]", "The resistance of the Σ9 (221)[1-10] symmetric tilt boundary in cubic conductors"], "method": "Landauer transmission at zero bias between two semi-infinite perfect crystals, from plane-wave PAW DFT in our DFT code, in r²SCAN, PBEsol and LAK (the meta-GGA of Lebeda, Aschebrock and Kümmel), all on one structure. The junction's potential comes from a slab of 78 atoms, with about 15 Å or more of each crystal, k-points that span 38 Å or more, a Gaussian smearing of 0.1 eV and no search for lower electronic states. The program then solved that slab again with Fermi–Dirac occupations at 300 K, on k-points that it chose for an error of 1% in the resistance (150 inequivalent ones in r²SCAN, where the table of runs counts the first run's). Each crystal's potential comes from a bulk run of its own. The plane waves fade out smoothly around 450 eV in r²SCAN, 360 eV in PBEsol and 570 eV in LAK. The conductance per area, G, is averaged over the electrons' energies at 300 K, with the atoms at rest, and is summed over 558 inequivalent k-points in r²SCAN, which the program refined. With G₁ and G₂ the perfect crystals' ballistic conductances, the specific resistance is 1/G − (1/G₁ + 1/G₂)/2, a formula that takes the arriving electrons' directions to be randomised. 1 fΩ m² is 10⁻¹⁵ Ω m².", "structure_found_by": "The clean boundary is flat, ordered and at 0 K. 1,850 trials on interatomic potentials, ranked by the learned potential PET-MAD, proposed its forms. r²SCAN relaxed the best in a periodic bicrystal, whose boundaries are about 12 Å apart, and this is the lowest that ended soundly, or the simplest that ties with it. It was then set between two perfect crystals at r²SCAN's lattice, which were held at the offset of that bicrystal's grains, and r²SCAN relaxed the 19 Å between them again, in a slab with about 7 Å or more of each.", "tests": "On 15 ordered grain boundaries in 11 conductors, 25 Å of each crystal in the slab changed the resistance by at most 0.5%. Relaxing a region about 10 Å thicker around each of those boundaries changed its resistance by at most 2%. As a second code, SIESTA with TBtrans repeated 200 of our smaller ordered boundaries in PBEsol, on the same structures and by the same formula. Of those, 95 had a guest, and 183 were drawn at random. It gave no result on 2 more. Our DFT code's whole resistance differed from SIESTA's by a median 1.3%, and by at most 20%.", "lab_check": "This method missed its lab check. As a share of what measured polycrystals show for each boundary crossed, which is itself uncertain by up to twofold, the median resistance of clean coincidence boundaries was about 90% in Al, 20% in Cu and 20% in Ni. Against less certain measurements it was about 50% in Au and 80% in Mo. Aluminium's coherent twin resisted 9 times as much as in its one measurement, in each of two programs. Earlier studies by this method missed too, as real boundaries in bulk metals resisted more than the calculated ones.", "results": {"r²SCAN": {"specific_resistance_fOhm_m2": 0.407, "conductance_per_fOhm_m2": 1.177, "perfect_crystal's_ballistic_conductance_per_fOhm_m2": 2.26, "percent_of_channels_reflected": 47.9, "program's_estimate_of_the_k_sum's_error_in_the_conductance_percent": 0.8}, "PBEsol": {"specific_resistance_fOhm_m2": 0.409, "conductance_per_fOhm_m2": 1.171, "perfect_crystal's_ballistic_conductance_per_fOhm_m2": 2.25, "percent_of_channels_reflected": 47.9, "program's_estimate_of_the_k_sum's_error_in_the_conductance_percent": 0.7}, "LAK": {"specific_resistance_fOhm_m2": 0.398, "conductance_per_fOhm_m2": 1.195, "perfect_crystal's_ballistic_conductance_per_fOhm_m2": 2.28, "percent_of_channels_reflected": 47.6, "program's_estimate_of_the_k_sum's_error_in_the_conductance_percent": 0.8}}, "range_across_methods_as_percent_of_their_mean": 2.7, "resistivity_that_one_such_boundary_across_a_line_every_10_nm_would_add_uOhm_cm": {"r²SCAN": 4.07, "PBEsol": 4.09, "LAK": 3.98}, "copper_calculated_likewise": {"boundary": "Σ9 (221)[1-10] symmetric tilt boundary", "specific_resistance_fOhm_m2": {"r²SCAN": 0.248, "PBEsol": 0.245, "LAK": 0.253}, "this_boundary's_over_that": {"r²SCAN": 1.6, "PBEsol": 1.7, "LAK": 1.6}}, "the_boundary": {"about": "In r²SCAN, for the clean boundary in the periodic bicrystal. A bond joins atoms within 3.24 Å. An atom is disturbed if its neighbours lie, as a root mean square, over a tenth of the shortest bond from their places in either grain.", "lattice_constants_A": [3.801, 3.801, 3.801], "energy_J_m2": 1.179, "excess_volume_A3_per_A2": 0.27, "repeat's_area_A2": 21.7, "the_boundary's_plane_is": "a glide plane", "disturbed_atoms_per_nm2": 36.9, "net_bonds_missing_per_nm2": 27.7, "shortest_distances_A": {"bicrystal": {"Rh–Rh": 2.49}, "bulk": {"Rh–Rh": 2.69}}}, "its_electrons": {"method": "r²SCAN", "percent_reflected_at_0.15_eV_below_the_Fermi_level_at_it_and_0.15_eV_above": [48, 48, 48], "least_and_most_Bader_charge_e": {"between_the_crystals": {"Rh": [-0.03, 0.02]}, "in_the_lower_crystal": {"Rh": 0.0}}}, "structure": {"repeat_in_the_plane_A": [[2.6874, 0.0, 0.0], [0.0, 8.0623, 0.0]], "lower_crystal": {"fills_the_heights_below_A": 2.668, "vectors_A": [[-2.6874, 0.0, 0.0], [0.0, -8.0623, 0.0], [1.3437, 2.2395, 0.6334]], "atoms_A": [["Rh", 2.016, 6.047, 6.152]]}, "atoms_between_A": [["Rh", 0.672, 2.906, 2.983], ["Rh", 2.016, 5.152, 3.621], ["Rh", 0.672, 7.391, 4.25], ["Rh", 2.016, 1.567, 4.897], ["Rh", 0.672, 3.813, 5.511], ["Rh", 2.016, 6.049, 6.153], ["Rh", 0.672, 0.215, 6.787], ["Rh", 2.016, 2.471, 7.411], ["Rh", 0.672, 4.71, 8.058], ["Rh", 2.016, 6.935, 8.69], ["Rh", 0.672, 1.115, 9.296], ["Rh", 2.016, 3.368, 9.939], ["Rh", 0.672, 5.55, 10.621], ["Rh", 2.016, 7.891, 11.206], ["Rh", 0.672, 1.99, 11.762], ["Rh", 2.016, 6.022, 12.848], ["Rh", 0.672, 3.86, 13.404], ["Rh", 2.016, 1.519, 13.989], ["Rh", 0.672, 7.399, 14.67], ["Rh", 2.016, 5.146, 15.314], ["Rh", 0.672, 2.904, 15.92], ["Rh", 2.016, 0.679, 16.552], ["Rh", 0.672, 6.503, 17.199], ["Rh", 2.016, 4.246, 17.823], ["Rh", 0.672, 2.018, 18.457], ["Rh", 2.016, 7.844, 19.099], ["Rh", 0.672, 5.598, 19.713], ["Rh", 2.016, 3.36, 20.359], ["Rh", 0.672, 1.121, 20.989], ["Rh", 2.016, 6.937, 21.626]], "upper_crystal": {"fills_the_heights_above_A": 21.941, "vectors_A": [[2.6874, 0.0, 0.0], [0.0, 8.0623, 0.0], [-1.3437, -2.2395, 0.6334]], "atoms_A": [["Rh", 0.672, 2.016, 18.457]]}}, "run_times": ["r²SCAN relaxation between two leads, in our DFT code (52 atoms): 14 s on one H200.", "r²SCAN transmission in our DFT code (78 atoms): 124 s on one H200.", "PBEsol transmission in our DFT code (78 atoms): 96 s on one H200.", "LAK transmission in our DFT code (78 atoms): 163 s on one H200."]}